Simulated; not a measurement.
{"material": "perovskite CaTiO₃ with 2 N for O and 1 O vacancy in 8 formula units, in the lowest arrangement found, stress-free", "wanted": "its permittivity, soft modes and gap, as a capacitor's dielectric", "series": ["perovskite ATiO₃ with 2 N for O and 1 O vacancy in 8 formula units, in the lowest arrangement found, stress-free: A changes"], "method": "Plane-wave PAW DFT in VASP 6.6.1 (a patched build, r10), at 0 K and without spin, in a neutral periodic cell, Ca₈Ti₈O₂₁N₂. It has a cutoff of 600 eV, mostly the GW potentials, a correction for Pulay stress, and 8 k-points, moved a quarter of a step off Γ. The learned potential PET-MAD relaxed all 43 distinct arrangements of the added and missing atoms. It then searched for distortions from 217 shaken starts, and PBEsol relaxed its lowest 6 minima and went on from the lowest. The arrangements had two searches, of which the second and longer favoured symmetric ones, and replaced the first only if PBEsol put it 3 meV per formula unit lower. Each functional relaxed the atoms and the lattice itself, and went on downhill wherever a vibration at Γ was unstable, alone or with a strain, whose stiffness was taken from the learned potential. So only distortions with this cell's period were tried. Force constants are by central differences: along all 114 directions in PBEsol, and along the soft and polar ones (18 in r²SCAN+rVV10 and 22 in the LDA) in the others, with PBEsol's between the rest. Optical permittivities and Born charges are by perturbation theory, which VASP doesn't have for meta-GGAs. So each permittivity that is labelled r²SCAN+rVV10 has that functional's structure and forces, but PBEsol's optical part and Born charges on that structure. For fields of 1 MV/cm, the atoms are relaxed at fixed strain under the field's forces on their zero-field Born charges, with the symmetry that the field leaves. Gaps are on a finer mesh through Γ. A hybrid's is for the r²SCAN+rVV10 structure, as PBEsol's gap there plus the hybrid's change from it on a coarse mesh. The dielectric-dependent hybrid is PBE0 with its share of exact exchange set to 1 over PBEsol's mean optical permittivity there.", "definitions": "Permittivities are relative and at fixed strain, for one domain with classical ions at 0 K, and have no part from moving walls, hopping defects or carriers. a, b and c are the conventional axes of the ideal perovskite structure, as this cell deforms them. Where it shears them, values along a, b and c are along the three perpendicular directions that lie nearest to them. A mean is a third of the trace. A numerical range is for every force constant being 0.1 eV/Å² stiffer or softer, and a permittivity is given as over a value where a direction that carries a dipole is too flat to resolve. The permittivity between two fields is the change in electric displacement over the change in field, each applied to the relaxed cell. An axis's soft mode is the lowest transverse vibration that gives at least a tenth of the ions' permittivity along it, or else the one that gives most. Where several give about a tenth, a slight change in the forces can change which that is. A negative frequency is an imaginary one. A polar distortion is one that allows a polarisation which the ions on their ideal sites wouldn't, and may be only a dopant's off-centring. Shifts are from the nearest ideal sites, less the anions' mean shift. Their polarisation has no part from the electrons, and includes that of the atoms that move around a dopant or vacancy, which isn't ferroelectricity. Space groups hold within 0.012 Å, and coordinations are Hoppe's effective ones. A cell's framework is the bonds of the cations on Ti's sites, up to 1.3 times each one's mean length. The cell counts as its phase while it keeps most of the ideal framework's bonds, gains few others, and keeps roughly its shape, so it may be tilted, distorted, or rebuilt around a dopant.", "known_errors": ["Against measurements, where the first method is judged by marks that were set beforehand. In these checks alone, a cell with any polar distortion counts as having a 1/ε of 0, since none of the measured crystals is ferroelectric.", "1/ε of titanates and KTaO₃ at room temperature, in r²SCAN+rVV10, PBEsol and the LDA: 5 values are off by a mean 46%, 61% and 32%, or with signs −43%, −61% and −12% (mark 20%). That misses. Scored again afterwards, with each polar cell's own permittivity: 5 values are off by a mean 36%, 42% and 32%, or with signs −33%, −41% and −12%.", "1/ε of rutile, titanates and BaZrO₃ under 50 K, in r²SCAN+rVV10, PBEsol and the LDA: 6 values are off by a mean 32%, 49% and 31%, or with signs −27%, −49% and −2.7% (mark 20%). That misses.", "1/ε between undoped oxides or their axes, in r²SCAN+rVV10, PBEsol and the LDA: 20 changes are off by 23%, 24% and 26% of their mean size (mark 50%); the sign is right in 20, 20 and 20 of 20 (mark 80%). That passes. Scored again afterwards, with each polar cell's own permittivity: 20 changes are off by 24%, 26% and 26% of their mean size; the sign is right in 20, 19 and 20 of 20.", "1/ε with doping or alloying, in rutile, perovskites and MgO, where Al in rutile has only a sign, in r²SCAN+rVV10, PBEsol and the LDA: 7 changes are off by 132%, 122% and 136% of their mean size (mark 50%); the sign is right in 8, 5 and 7 of 10 (mark 80%). That misses. Scored again afterwards, with each polar cell's own permittivity: 7 changes are off by 62%, 72% and 63% of their mean size; the sign is right in 8, 6 and 7 of 10.", "Whether a crystal, alloy or strained film is ferroelectric when cold, in r²SCAN+rVV10, PBEsol and the LDA: it's right in 17, 15 and 17 of 19 (mark 80%). That passes.", "SrTiO₃'s permittivity between ±1 MV/cm at room temperature, from a fit that is probably extrapolated, and which of two directions in rutile a field lowers more, in r²SCAN+rVV10, PBEsol and the LDA: 1 value is off by 39%, 54% and 17%, or with signs 39%, 54% and 17% (mark 30%); the sign is right in 1, 1 and 1 of 1 (mark 100%). That misses.", "Undoped oxides' soft modes at room temperature, in r²SCAN+rVV10, PBEsol and the LDA: 11 values are off by a mean 17%, 27% and 15%, or with signs −14%, −27% and −9% (mark 15%). That misses.", "Undoped oxides' lattice constants at room temperature, in r²SCAN+rVV10, PBEsol and the LDA: 12 values are off by a mean 0.2%, 0.3% and 1.2%, or with signs −0.2%, −0.3% and −1.2% (mark 0.5%). That passes.", "Undoped oxides' optical permittivity, which for the first method is PBEsol's on its structure, in r²SCAN+rVV10, PBEsol and the LDA: 7 values are off by a mean 15%, 16% and 15%, or with signs 15%, 16% and 15% (mark 10%). That misses.", "Undoped oxides' gaps, mostly optical ones, in HSE06, the dielectric-dependent hybrid, r²SCAN+rVV10, PBEsol and the LDA: 18 values are off by a mean 8%, 6%, 29%, 42% and 40%, or with signs −2.6%, 3.0%, −29%, −42% and −40% (mark 10%); 11 changes are off by 38%, 20%, 38%, 48% and 43% of their mean size (mark 50%); the sign is right in 10, 11, 10, 9 and 10 of 11 (mark 80%). That passes.", "Undoped CaTiO₃'s permittivity in r²SCAN+rVV10 is about 290 to 590 along its axes, against a measured 170 at room temperature (quoted by Železný and others).", "A ferroelectric cell's permittivity is that of one frozen domain. So a dopant or strain that makes it more polar can lower it here, and yet raise it at room temperature, by bringing the Curie point nearer. No such permittivity has a check against measurements.", "A finer k-mesh moved a soft mode's force constant by up to 0.1 eV/Å² in rutile, anatase and SrTiO₃, which is about 3% of a permittivity of 100, and 30% of one of 1,000. Equivalent axes can differ by as much. Four cases were repeated whole on finer meshes, which moved their gaps by under 1%.", "In the first 63 repeats in Quantum ESPRESSO, with other potentials, PBEsol's 1/ε differed by a median 3%. Soft crystals differed more: KTaO₃'s permittivity was about 330 here and 2,500 there, and BaO's 109 and 75.", "A doped cell is one arrangement, and not an average over them. So the arrangement, and the cell's shape, can decide the sign of a change, and of a trend with the share.", "The learned potential slightly favours polar forms. Of the first 135 cells that were searched again from another seed, two ended lower, by 1 and 4 meV per formula unit. "], "doubts": ["Some of these results are doubtful; see the notes after them."], "static_permittivity_along_a_b_c": {"r²SCAN+rVV10": [113, 207, 95.7], "PBEsol": [133, 179, 105], "LDA": [90.9, 161, 82.3]}, "mean_static_permittivity": {"r²SCAN+rVV10": 139, "PBEsol": 139, "LDA": 111}, "principal_static_permittivities": {"r²SCAN+rVV10": [95.1, 113, 208], "PBEsol": [103, 132, 183], "LDA": [80.7, 91.7, 162]}, "optical_permittivity_along_a_b_c": {"PBEsol on the r²SCAN+rVV10 structure": [6.42, 6.19, 6.17], "PBEsol": [6.42, 6.18, 6.16], "LDA": [6.52, 6.27, 6.23]}, "along b (the most polarisable axis in PBEsol)": {"static_permittivity's_numerical_range": {"r²SCAN+rVV10": [177, 257], "PBEsol": [157, 211], "LDA": [144, 184]}, "permittivity_between_fields_of_±1_MV_per_cm": {"r²SCAN+rVV10": 135, "PBEsol": 147, "LDA": 106}, "polarisation_gained_in_each_field_uC_per_cm2": {"r²SCAN+rVV10": [8.51, 15.19], "PBEsol": [8.2, 17.6], "LDA": [8.7, 9.86]}, "energy_stored_in_each_field_J_per_cm3": {"r²SCAN+rVV10": [3.6, 5.04], "PBEsol": [3.55, 4.77], "LDA": [3.71, 4.26]}}, "soft_mode_along_a_b_c_per_cm": {"r²SCAN+rVV10": [104, 63, 123], "PBEsol": [90, 68, 118], "LDA": [109, 73, 139]}, "its_share_of_the_ions'_permittivity": {"r²SCAN+rVV10": [0.42, 0.71, 0.17], "PBEsol": [0.25, 0.59, 0.17], "LDA": [0.32, 0.65, 0.17]}, "the_cell's_lowest_and_highest_optical_vibration_per_cm": {"PBEsol": [68, 988]}, "gap_eV": {"r²SCAN+rVV10": 2.08, "PBEsol": 1.77, "LDA": 1.7, "HSE06": 3.08, "dielectric-dependent hybrid": 3.08}, "dielectric-dependent_hybrid's_share_of_exact_exchange": 0.16, "space_group": {"r²SCAN+rVV10": "P1, with a polar distortion", "PBEsol": "P1, with a polar distortion", "LDA": "P1, with a polar distortion"}, "a_b_c_A": {"r²SCAN+rVV10": [3.819, 3.83, 3.816], "PBEsol": [3.812, 3.826, 3.811], "LDA": [3.772, 3.786, 3.775]}, "angles_deg": {"r²SCAN+rVV10": [90.6, 90.2, 90.3], "PBEsol": [90.7, 90.2, 90.3], "LDA": [90.9, 90.2, 90.3]}, "volume_per_formula_unit_A3": {"r²SCAN+rVV10": 55.82, "PBEsol": 55.57, "LDA": 53.91}, "mean_polar_shift_of_Ti_along_a_b_c_A": {"r²SCAN+rVV10": [-0.034, 0.031, -0.014], "PBEsol": [-0.033, 0.035, -0.015], "LDA": [-0.023, 0.019, -0.01]}, "polarisation_of_the_ions'_shifts_by_formal_charges_uC_per_cm2": {"r²SCAN+rVV10": 7.5, "PBEsol": 7.9, "LDA": 5.0}, "mean_angle_at_the_anions_that_join_octahedra_deg": {"r²SCAN+rVV10": 154.6, "PBEsol": 154.2, "LDA": 153.5}, "what_explains_them_in_r²SCAN+rVV10": {"by_element": {"Ca": {"mean_bond_A": 2.478, "shortest_bond_A": 2.268, "coordination": 7.4, "largest_shift_A": 0.28, "mean_PBEsol_born_charge_along_a_b_c_e": [2.39, 2.53, 2.42]}, "Ti": {"mean_bond_A": 1.942, "shortest_bond_A": 1.779, "coordination": 5.6, "largest_shift_A": 0.18, "mean_PBEsol_born_charge_along_a_b_c_e": [6.59, 6.02, 6.44]}, "O": {"largest_shift_A": 0.59, "mean_PBEsol_born_charge_along_a_b_c_e": [-3.06, -2.9, -3.19]}, "N": {"largest_shift_A": 0.46, "mean_PBEsol_born_charge_along_a_b_c_e": [-3.77, -3.74, -1.95]}}, "framework's_bonds": {"ideal": 46, "lost": 0, "new": 0}, "cations_on_the_sites_beside_each_anion_vacancy": ["Ti Ti"], "valence_edge": {"over_the_mean_potential_at_the_oxygen_cores_eV": 122.62, "elements'_shares": {"N": 0.45, "O": 0.41, "Ti": 0.1}}, "conduction_edge": {"over_the_mean_potential_at_the_oxygen_cores_eV": 124.7, "elements'_shares": {"Ti": 0.95}}}, "changes": {"from": "perovskite CaTiO₃, stress-free", "1000 over the mean static permittivity": {"r²SCAN+rVV10": 5.2, "PBEsol": 7.0, "LDA": 3.8, "methods_agree_on_the_sign": "yes", "note": "In PBEsol this change is only an estimate, since a direction in the cell that it's compared with is too flat to resolve. With a force constant of 0.02 eV/Å² there, 1000 over that cell's permittivity is 0.2, but it could be from 0 to 0.9."}, "the permittivity between fields of ±1 MV/cm along the most polarisable axis": {"r²SCAN+rVV10": -56.0, "PBEsol": -61.0, "LDA": -43.0, "methods_agree_on_the_sign": "yes"}, "the gap, in eV": {"r²SCAN+rVV10": -0.76, "PBEsol": -0.66, "LDA": -0.72, "HSE06": -0.89, "dielectric-dependent hybrid": -0.78, "methods_agree_on_the_sign": "yes"}}, "r²SCAN+rVV10_structure": {"cell_A": [[7.639, -0.02, -0.012], [-0.02, 7.659, -0.042], [-0.012, -0.041, 7.633]], "fractional_positions": {"Ca": "0.0058 0.9941 0.0089; 0.0131 0.9809 0.5160; 0.0039 0.4851 0.0155; 0.9963 0.4802 0.5235; 0.4985 0.0206 0.9754; 0.4908 0.0271 0.4911; 0.4877 0.5253 0.9798; 0.4935 0.5141 0.4817", "Ti": "0.2336 0.2446 0.2568; 0.2488 0.2540 0.7529; 0.2556 0.7548 0.2494; 0.2489 0.7512 0.7465; 0.7434 0.2694 0.2444; 0.7481 0.2547 0.7519; 0.7478 0.7289 0.2418; 0.7499 0.7589 0.7476", "O": "0.2232 0.2065 0.0008; 0.2339 0.9919 0.3054; 0.2916 0.2903 0.5058; 0.0020 0.2207 0.7086; 0.2852 0.9978 0.7119; 0.2935 0.7870 0.0034; 0.9990 0.7505 0.2057; 0.2783 0.4967 0.2140; 0.2118 0.7031 0.5042; 0.0027 0.7952 0.7808; 0.2125 0.4996 0.7952; 0.7866 0.2030 0.9973; 0.5167 0.1761 0.2294; 0.7100 0.2869 0.5017; 0.5013 0.2816 0.7952; 0.7103 0.0015 0.7095; 0.7151 0.8073 0.0037; 0.5067 0.7775 0.3029; 0.7981 0.7330 0.4963; 0.5025 0.7043 0.7229; 0.7922 0.5037 0.7860", "N": "0.9941 0.2400 0.2854; 0.7171 0.5017 0.2009"}}, "notes_on_the_results": {"doubts": ["In r²SCAN+rVV10 and PBEsol a field of 1 MV/cm seems to switch the cell to another polarisation or form, which may even lie slightly lower, so the permittivity between the fields includes that jump, and may not be reversible.", "In r²SCAN+rVV10, PBEsol and the LDA the cell is polar, so its permittivity may be a frozen ferroelectric's, and far from that at room temperature."]}, "run_times": ["a search with the learned potential PET-MAD (39 atoms): 209 s on 16 vCPUs (Intel Xeon).", "a search with the learned potential PET-MAD (39 atoms): 324 s on 32 vCPUs (Intel Xeon).", "PBEsol relaxation in VASP, 7 runs (39 atoms): 258 to 649 s each on 32 vCPUs (AMD EPYC, Intel Xeon).", "PBEsol forces on displaced atoms in VASP, 13 runs (39 atoms): 816 to 2,390 s each on 32 vCPUs (AMD EPYC, Intel Xeon).", "r²SCAN+rVV10 relaxation in VASP (39 atoms): 791 s on 32 vCPUs (Intel Xeon).", "PBEsol permittivity and Born charges by perturbation theory in VASP, 2 runs (39 atoms): 1,143 to 1,377 s each on 32 vCPUs (AMD EPYC, Intel Xeon).", "r²SCAN+rVV10 forces on displaced atoms in VASP, 7 runs (39 atoms): 835 to 1,713 s each on 32 vCPUs (AMD EPYC).", "r²SCAN+rVV10 relaxation under constant forces in VASP, 4 runs (39 atoms): 873 to 1,701 s each on 32 vCPUs (AMD EPYC).", "r²SCAN+rVV10 levels on a fine mesh in VASP (39 atoms): 668 s on 32 vCPUs (AMD EPYC).", "PBEsol relaxation under constant forces in VASP, 2 runs (39 atoms): 499 to 718 s each on 32 vCPUs (AMD EPYC).", "PBEsol levels on a fine mesh in VASP, 2 runs (39 atoms): 298 to 568 s each on 32 vCPUs (AMD EPYC).", "LDA relaxation in VASP (39 atoms): 614 s on 32 vCPUs (AMD EPYC).", "LDA forces on displaced atoms in VASP, 5 runs (39 atoms): 234 to 1,324 s each on 32 vCPUs (AMD EPYC).", "LDA permittivity and Born charges by perturbation theory in VASP (39 atoms): 1,183 s on 32 vCPUs (AMD EPYC).", "LDA relaxation under constant forces in VASP, 2 runs (39 atoms): 413 to 556 s each on 32 vCPUs (AMD EPYC, Intel Xeon).", "LDA levels on a fine mesh in VASP (39 atoms): 555 s on 32 vCPUs (AMD EPYC).", "HSE06 single point in VASP (39 atoms): 853 s on 32 vCPUs (Intel Xeon).", "dielectric-dependent hybrid single point in VASP (39 atoms): 965 s on 32 vCPUs (AMD EPYC)."]}